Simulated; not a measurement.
{"formula": "CeAgO(AsO4)", "space_group": "C2/c", "property": "effective masses", "method": {"name": "r²SCAN without spin–orbit coupling or phonons, as the bare bands' conductivity masses, averaged over each edge's carriers at 300 K", "program": "The DFT code and BoltzTraP2 26.3.1"}, "notes": ["A carrier's mass is the harmonic mean over directions.", "The distance to the next band is the least at one k-point, among the states within 0.1 eV of the edge.", "Values are capped at 50 mₑ. A heavier mass is only rough, and the interpolation's noise can make it far too light.", "Coordinates of k are in the reciprocal axes of the conventional cell.", "The remaining notes are on the crystal's structure and ground state.", "r²SCAN puts Cu's and Ag's filled d levels too high, so such a compound's gap is typically 0.8 to 1.5 eV too narrow, and can close."], "caution": "Some of these results are doubtful; see the notes after them.", "values": {"electron_mass_mₑ": "over 50", "electron_masses_by_direction_mₑ": {"at 2° from c": "over 50", "along b": "over 50", "at 2° from the normal to the bc plane": "over 50"}, "electron_density_of_states_mass_mₑ": 47, "effective_density_of_conduction_states_at_300_K_per_cm3": 8.1e+21, "conduction_bottom_at": "Γ", "distance_to_the_next_conduction_band_eV": 0.0, "hole_mass_mₑ": 7.3, "hole_masses_by_direction_mₑ": {"at 10° from c": 3.7, "at 10° from the normal to the bc plane": 12, "along b": 16}, "hole_density_of_states_mass_mₑ": 11, "effective_density_of_valence_states_at_300_K_per_cm3": 9e+20, "valence_top_at": "near k = (0.67, 0, −0.66)", "distance_to_the_next_valence_band_eV": 0.0}, "structure": {"cell": {"a": 7.648, "b": 9.182, "c": 8.028, "beta": 115.27}, "sites": [["Ag", "4e", 0, 0.3217, 0.25], ["Ce", "4a", 0, 0, 0], ["As", "4e", 0, 0.6628, 0.25], ["O", "4e", 0, 0.0807, 0.25], ["O", "8f", 0.08, 0.2314, 0.6253], ["O", "8f", 0.1742, 0.4511, 0.8912]], "relaxed_in": "r²SCAN", "starting_structure": "a calculated one from the Alexandria database"}, "ground_state": {"method": "r²SCAN", "program": "dft", "energy_above_hull_meV_per_atom": 35, "magnetic_order": "none"}, "notes_on_the_results": {"notes": ["Electrons, whose edge lies at Γ: 160 mₑ at 2° from c, 560 along b and 590 at 2° from the normal to the bc plane, with a harmonic mean of 300. Their density-of-states mass, with all bands and valleys, is 47.0 mₑ. At the edge's own wavevector, the next band lies 0.03 eV higher. Among the states within 0.1 eV of the edge, that vertical distance falls to zero.", "With spin–orbit coupling the conduction bottom is at the zone-boundary point k = (0, 1, 0), so the electrons' masses may differ from these.", "The gap of these bands, 1.64 eV, is well under HSE06's with spin–orbit coupling, 3.12, so their edges may be other states than the real ones, or have other shapes.", "The conduction band may be cerium's 4f, which r²SCAN misplaces.", "A check of the slopes at some points suggests that the interpolation makes the electrons about 8% too heavy."], "on_the_method": {"known_error": "We have no test on bands as narrow as its electrons' and holes', whose masses depend strongly on the functional, and whose real carriers often hop as small polarons."}}, "run_times": {"this_property": ["r²SCAN single point with band energies, 5 runs (16 atoms, 36 k-points): from 13 s (bands at 262 k-points) to 42 s (bands at 320 k-points) on 16 vCPUs (Intel Xeon), summing to 2.1 min.", "r²SCAN single point with band energies (16 atoms, 36 k-points, bands at 1 k-point): 17 s on 4 vCPUs (Intel Xeon).", "BoltzTraP2, band interpolation and Boltzmann transport (16 atoms, 15 bands, 590 irreducible k-points): 12 s on 4 vCPUs (AMD EPYC).", "Together these used 36 vCPU-minutes."]}}